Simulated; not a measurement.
{"formula": "CuBSeS", "space_group": "Cc", "property": "point defect", "of": {"defect": "Tb on Cu's site"}, "method": {"name": "HSE06 supercell at one k-point, with the atoms held where r²SCAN left them after a search in PBEsol, and corrected for its size, with the 4f electrons of Tb held in the core, as many as Tb³⁺ has", "program": "VASP 6.6.1, with our DFT code for the band gap and the permittivities, and pydefect 0.10.1 for the correction", "known_error": "This sort of defect wasn't checked systematically, but donors' levels deeper than 0.1 eV were 0.3 eV from measured ones on average, and anion vacancies' 0.5 eV; any level at which the 4f shell of Tb gains or loses an electron is missing, and so is any charge that needs one."}, "notes": ["Charges from +2 to 0 were calculated, in a supercell of 64 atoms whose images lie 10.3 Å apart. There, at one mean-value k-point, away from Γ, VASP relaxed 13 defect structures with PBEsol, and then, with r²SCAN, the best at each charge that the defect held. A relaxation stops, often at its first step in the second functional, once it is predicted to gain under 4 meV more in the first or 8 meV in the second, and that gain is counted. One that runs out of steps may have up to 50 meV left. The size correction (after Kumagai and Oba) uses a static permittivity of 9.3 to 9.8 by axis.", "Only the nearest neighbours are listed, so longer bonds may be left out.", "The remaining notes are on the crystal's structure and ground state.", "r²SCAN puts Cu's and Ag's filled d levels too high, so such a compound's gap is typically 0.6 to 1.1 eV too narrow, and can close."], "caution": "Some of these results are doubtful; see the notes after them.", "values": {"host_band_gap_eV": 2.37, "stable_charges": [2, 0], "further_charges_may_be_stable": true, "transition_levels": [{"charges": "+2/0", "above_valence_band_eV": 1.42, "below_conduction_band_eV": 0.95}]}, "structure": {"cell": {"a": 7.272, "b": 7.272, "c": 5.846, "beta": 127.08}, "sites": [["Cu", "4a", 0, 0.137, 0], ["B", "4a", 0.0228, 0.385, 0.5011], ["Se", "4a", 0.165, 0.1479, 0.7502], ["S", "4a", 0.1161, 0.4019, 0.2516]], "relaxed_in": "r²SCAN", "starting_structure": "a calculated one from the Open Quantum Materials Database"}, "ground_state": {"method": "r²SCAN", "program": "our DFT code", "energy_above_hull_meV_per_atom": 35, "magnetic_order": "none"}, "notes_on_the_results": {"notes": ["VASP then ran HSE06 on three of the defect's structures and on the perfect cell, with the atoms held. Those are the states that were stable in r²SCAN or might become so, and the hybrid hasn't tested any other charge. The valence-band top is the perfect cell's highest level, moved by r²SCAN's step from its k-point to the true top, and the gap of 2.4 eV is HSE06's by our DFT code.", "As the Fermi level rises through the gap, the defect's charge goes from +2 to 0. (+2/0) lies 1.42 eV above the valence-band top and 0.95 eV below the conduction-band bottom. It takes more than one electron at once, but there the charge +1 lies 0.03 eV higher, so near that a negative U isn't shown. No negative state was found to be stable in the gap.", "Counting from the valence-band top, the study from r²SCAN's energies, in the same gap, has (+2/+1) at 1.46 eV; (+1/0) at 1.52 eV.", "At a charge of +2, it has 2 S at 2.54 Å, 3 Se at 2.67 to 3.16 Å, 1 B at 2.97 Å and 1 Cu at 3.07 Å, where Cu had 2 S at 2.26 Å and 2 Se at 2.39 Å, and lies 0.6 Å off the site. At a charge of 0, it has 2 B at 2.49 to 2.97 Å, 2 Se at 2.59 to 2.99 Å, 3 S at 2.63 to 2.94 Å and 2 Cu at 2.88 to 3.35 Å, where Cu had 2 S at 2.26 Å, 2 Se at 2.39 Å and 1 Cu at 3.54 Å (of which 1 Se is now 3.28 Å away), and lies 1.2 Å off the site, and one Se atom has moved 0.7 Å away from the defect's site.", "The 4f electrons of Tb are held in the core, so any band edge, level or trapping that they would bring is left out. No run was made at a negative charge, since the search stops where PBEsol shows no level of the defect's own for more electrons, so such a state isn't ruled out."]}, "run_times": {"this_property": ["Our DFT code, r²SCAN single point (8 atoms, 75 k-points): 12 s on 4 vCPUs (AMD EPYC).", "Our DFT code, HSE06 single point with band energies (8 atoms, 75 k-points, bands at 2 k-points): 49 s on 16 vCPUs (AMD EPYC).", "Our DFT code, r²SCAN single point with band energies (8 atoms, 150 k-points, bands at 4 k-points): 15 s on 4 vCPUs (AMD EPYC).", "Our DFT code, r²SCAN DFPT Γ-point phonons, permittivity and Born charges with their ground state (8 atoms, 120 k-points, further k-points of its own for the field's response): 44 s on 16 vCPUs (AMD EPYC).", "pydefect, finite-size charge corrections, 11 runs: 2 to 3 s each on 4 vCPUs, summing to 28 s.", "Its runs, timed or not, include those on the perfect crystal, and the semilocal search for the defect's structures."]}}